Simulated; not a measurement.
{"formula": "CsCuRhF6", "space_group": "Imma", "property": "Bader charges", "method": {"name": "r²SCAN+U (U = 3 eV on Cu), with Bader's analysis of the density", "program": "our DFT code", "known_error": "In our tests on over 100 crystals, our DFT code's and VASP's mean charges of an element differed by 0.01 e in the median, and by about 0.3 e at most, in perchlorates, where our DFT code's match a calculation with all the electrons."}, "notes": ["Sites are numbered by element in the order of the structure's list, and are given only where an element's atoms differ by 0.05 e or more.", "A Bader charge is not an oxidation state: in a salt it's usually smaller, and in an alloy it also counts how the atoms share the space.", "Our own script averages the atoms' charges, and gives any maximum of the density on a bond between two like atoms of a non-metal or metalloid to those atoms.", "The remaining notes are on the crystal's structure and ground state.", "In our tests on five chlorides and bromides, the gap in r²SCAN with a U was up to 1.5 eV too narrow. We have tested no fluoride, whose gap may be several eV too narrow.", "r²SCAN+U can choose the wrong magnetic order, or give one to a crystal that really has none.", "Where Cu is beyond divalent, the gap and the moments can be false: r²SCAN with a U gave both to LaCuO₃, whose films are paramagnetic metals (Wang et al., arXiv:2504.07369, 2025)."], "structure": {"cell": {"a": 7.145, "b": 7.381, "c": 10.733}, "sites": [["Cs", "4e", 0, 0.25, 0.6094], ["Cu", "4c", 0.25, 0.25, 0.25], ["Rh", "4a", 0, 0, 0], ["F", "4e", 0, 0.25, 0.3081], ["F", "4e", 0, 0.25, 0.9284], ["F", "16j", 0.2023, 0.0482, 0.1206]], "relaxed_in": "r²SCAN+U (U = 3 eV on Cu)", "starting_structure": "a calculated one from the Materials Project"}, "values": {"mean_charges_e": {"Cs": 0.95, "Cu": 1.48, "Rh": 1.68, "F": -0.69}, "charges_of_unlike_sites_e": {"F1": -0.73, "F2": -0.62, "F3": -0.69}, "mean_basin_volumes_Å3": {"Cs": 37.4, "Cu": 8.6, "Rh": 12.0, "F": 13.9}}, "ground_state": {"method": "r²SCAN+U", "program": "our DFT code", "energy_above_hull_meV_per_atom": 0, "magnetic_order": "antiferromagnetic"}, "run_times": {"this_property": ["Our DFT code, r²SCAN+U single point with Bader charges (18 atoms, 144 k-points, spin-polarised): 52 s on 16 vCPUs (AMD EPYC)."]}}